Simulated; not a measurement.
{"formula": "KGaS2", "space_group": "C2/c", "property": "electric field gradients and quadrupole couplings", "method": {"name": "r²SCAN", "program": "dft", "known_error": "In our tests on 74 crystals, 83 quadrupole couplings of various elements lay typically 10% from the measured ones, and within 25% four times in five, though small ones can be far off."}, "notes": ["The gradients are for atoms at rest. Vzz is the tensor's principal value of largest size. A coupling is the size of eQVzz/h, for the isotope's tabulated quadrupole moment Q (Stone, IAEA, INDC(NDS)-0833, 2021). A site's number counts its element's sites in the structure's order.", "The remaining notes are on the crystal's structure and ground state.", "The gap in r²SCAN is typically 20 to 30% too narrow, by our tests."], "caution": "Some of these results are doubtful; see the notes after them.", "values": {"sites": {"K1": {"Vzz_1e21_V_per_m2": -1.01, "asymmetry": 0.73, "isotope": "39K", "quadrupole_coupling_size_MHz": 1.47, "highest_NQR_line_MHz": 0.8}, "K2": {"Vzz_1e21_V_per_m2": 0.91, "asymmetry": 0.96, "isotope": "39K", "quadrupole_coupling_size_MHz": 1.32, "highest_NQR_line_MHz": 0.756}, "Ga1": {"Vzz_1e21_V_per_m2": 1.44, "asymmetry": 0.84, "Vzz_axis": "towards a neighbouring S", "isotope": "69Ga", "quadrupole_coupling_size_MHz": 5.94, "highest_NQR_line_MHz": 3.3}, "Ga2": {"Vzz_1e21_V_per_m2": 1.44, "asymmetry": 0.9, "Vzz_axis": "towards a neighbouring S", "isotope": "69Ga", "quadrupole_coupling_size_MHz": 5.95, "highest_NQR_line_MHz": 3.35}, "S1": {"Vzz_1e21_V_per_m2": -10.4, "asymmetry": 0.69, "isotope": "33S", "quadrupole_coupling_size_MHz": 17.4, "highest_NQR_line_MHz": 9.36}, "S2": {"Vzz_1e21_V_per_m2": -10.4, "asymmetry": 0.69, "isotope": "33S", "quadrupole_coupling_size_MHz": 17.4, "highest_NQR_line_MHz": 9.35}, "S3": {"Vzz_1e21_V_per_m2": -11.1, "asymmetry": 0.69, "isotope": "33S", "quadrupole_coupling_size_MHz": 18.7, "highest_NQR_line_MHz": 10.1}, "S4": {"Vzz_1e21_V_per_m2": -10.5, "asymmetry": 0.87, "isotope": "33S", "quadrupole_coupling_size_MHz": 17.7, "highest_NQR_line_MHz": 9.89}, "S5": {"Vzz_1e21_V_per_m2": -10.4, "asymmetry": 0.69, "isotope": "33S", "quadrupole_coupling_size_MHz": 17.4, "highest_NQR_line_MHz": 9.36}}}, "structure": {"cell": {"a": 10.455, "b": 10.455, "c": 14.838, "beta": 100.17}, "sites": [["K", "8f", 0.0358, 0.1875, 0.3899], ["K", "8f", 0.2152, 0.4383, 0.1107], ["Ga", "8f", 0.1018, 0.189, 0.6632], ["Ga", "8f", 0.1451, 0.4359, 0.8372], ["S", "4e", 0, 0.4328, 0.25], ["S", "4e", 0, 0.9425, 0.25], ["S", "8f", 0.045, 0.3125, 0.932], ["S", "8f", 0.2055, 0.0628, 0.5715], ["S", "8f", 0.2451, 0.1878, 0.2495]], "relaxed_in": "r²SCAN", "starting_structure": "a calculated one from the Materials Project"}, "ground_state": {"method": "r²SCAN", "program": "dft", "energy_above_hull_meV_per_atom": 0, "magnetic_order": "none"}, "notes_on_the_results": {"notes": ["By Löwdin's projections, Ga1's p orbital along the axis of Vzz holds 0.55 electrons, and the two across it 0.59 each on average; Ga2's p orbital along the axis of Vzz holds 0.55 electrons, and the two across it 0.59 each on average. These counts move charge from anions to cations, so they compare only between sites with like neighbours, and to about 0.03 electron. In our tests an imbalance of under 0.2 electron followed the gradient poorly.", "Where the asymmetry is near 1, Vzz's sign and axis say little.", "The remaining notes are on the crystal's structure and ground state.", "Learned potentials relaxed some other structures of this formula and put them higher, and DFT didn't calculate them, so one may still be lower."]}, "run_times": {"this_property": ["r²SCAN single point with electric field gradients (32 atoms, 48 k-points): 13 s on 16 vCPUs (AMD EPYC).", "r²SCAN single point (32 atoms, 48 k-points): 24 s on 16 vCPUs (AMD EPYC).", "Together these used 9.9 vCPU-minutes."]}}